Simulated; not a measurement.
{"formula": "HfVAl", "space_group": "Imma", "property": "magnetic ground state among collinear orders", "method": {"name": "r²SCAN", "program": "dft", "known_error": "On metals of V to Ni other than oxides and halides in our tests, it told rightly whether a magnet has a net moment or is an antiferromagnet in 82 of 96, made strong magnets' net moments 14% too large on average, and gave moments to 13 of 22 that have no magnetic order. Its competing phases and elements may have used any of our builds. Put on one zero, their energies agreed within 0.13 meV per atom in nine of ten, but about one magnetic run in fifty ended in another state."}, "notes": ["The moments are spins alone, and a site's is that within a sphere whose radius is about 0.4 of its atom's shortest bond.", "The values with spin–orbit coupling rest on a further run, with no atom moved and the spins started along c. All the others leave it out.", "Plain r²SCAN's moments in the antiferromagnetic metals that we tested were about right where the measured ones are large, but 1 to 2 μB too high where those are about 2 μB or less. Plain r²SCAN also gives moments, small or large, to many metals that have no magnetic order.", "r²SCAN's large moments on V made several metals' volumes over 5% too large in our tests."], "caution": "Some of these results are doubtful; see the notes after them.", "structure": {"cell": {"a": 5.237, "b": 5.282, "c": 7.549}, "sites": [["Hf", "4e", 0, 0.25, 0.6154], ["V", "4c", 0.25, 0.25, 0.25], ["Al", "4a", 0, 0, 0]], "relaxed_in": "r²SCAN", "starting_structure": "a calculated one from the Alexandria database"}, "values": {"magnetic_order": "antiferromagnetic", "kind_of_order_is_decided_in_this_method": true, "net_moment_μB_per_formula_unit": 0.0, "site_moments_μB": {"V": [1.72, -1.72]}, "with_spin_orbit": {"sizes_of_spin_moments_μB": {"V": 1.72}}, "without_it_on_the_same_k_points": {"sizes_of_spin_moments_μB": {"V": 1.72}}, "list_of_orders": [{"order": "the ground state's order (spins opposed in all of the V–V pairs at 2.62 Å and none at 4.61 Å)", "energy_meV_per_magnetic_atom": -141}, {"order": "spins opposed in all of the V–V pairs at 2.62 Å and all at 4.61 Å (1.3 μB on V)", "energy_meV_per_magnetic_atom": -72}, {"order": "spins opposed in none of the V–V pairs at 2.62 Å and all at 4.61 Å (0.8 μB on V)", "energy_meV_per_magnetic_atom": -10.1}, {"order": "parallel spins (1.2 μB on V)", "energy_meV_per_magnetic_atom": 0}]}, "ground_state": {"method": "r²SCAN", "program": "dft", "energy_above_hull_meV_per_atom": 16}, "notes_on_the_results": {"notes": ["By their coarse meshes of k-points, the list's energies can be several meV off.", "Spins are opposed in all of the V–V pairs at 2.62 Å. The spins form alternating (100) layers, 2.6 Å apart.", "This is the lowest state found from 17 collinear starts. The list's distances and energies, per V, are from rougher runs with fewer k-points, on one structure close to the final one. With the two compared states relaxed and with the full k-points, this state lies 116 meV per V below the state whose large V spins are parallel. The list leaves out further states, from +12.2 up."]}}